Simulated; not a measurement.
{"formula": "ScPd", "space_group": "Pm-3m", "property": "relaxed structure and ground state", "method": {"name": "r²SCANh", "program": "dft", "in_general": "The crystal is relaxed with density functional theory in a plane-wave PAW code, using r²SCANh, a hybrid of r²SCAN with a tenth of exact exchange, with spin. DFT starts from a learned potential's guess (PET-MAD or PET-OMat) where that lies near the starting structure, and from the starting structure too where the guess goes far. A few collinear magnetic orders are tried wherever a moment survives, and the relaxation keeps the starting symmetry unless such an order lowers it. All this is at 0 K, for perfectly ordered crystals, without zero-point energy, spin–orbit coupling, a Hubbard U or long-range dispersion forces. Here r²SCAN relaxes each crystal first and searches its magnetic orders. r²SCANh then relaxes it again on a coarser k-mesh, and its energy is corrected to the usual mesh by the change that r²SCAN shows between the two. That leaves an error of about 2 meV per atom in an insulator, and up to 20 in a metal. Where both functionals give a crystal no moments and a gap of over 0.15 eV, and r²SCAN shows that the coarser mesh displaces its structure, that is corrected in the same way."}, "notes": ["r²SCANh began from r²SCAN's result, and ran on a coarser k-mesh. Its energy is corrected to the usual mesh by the change that r²SCAN shows between the two, which in a metal leaves it uncertain by 5 to 20 meV per atom."], "structure": {"cell": {"a": 3.291}, "sites": [["Sc", "1a", 0, 0, 0], ["Pd", "1b", 0.5, 0.5, 0.5]], "relaxed_in": "r²SCANh", "starting_structure": "a measured one from the Crystallography Open Database", "before_relaxation": {"space_group": "Pm-3m", "cell": {"a": 3.283}, "sites": [["Sc", "1a", 0, 0, 0], ["Pd", "1b", 0.5, 0.5, 0.5]]}}, "values": {"volume_Å3_per_atom": 17.82, "density_g_per_cm3": 7.05, "formation_energy_eV_per_atom": -0.952, "band_gap_eV": 0.0, "magnetic_order": "none"}, "measured": ["Measured at an unlisted temperature: a = 3.283 Å (Transactions of the Metallurgical Society of AIME 224, 1082, 1962; COD 1523179). The relaxed volume is 0.7% larger."], "notes_on_the_results": {"notes": ["Relaxed ScPd: space group Pm-3m, 2 atoms in the primitive cell, 17.82 Å³ per atom, 7.05 g/cm³", "Neighbours: Sc has 8 Pd at 2.85 Å and 6 Sc at 3.29 Å. Pd has 8 Sc at 2.85 Å and 6 Pd at 3.29 Å.", "Formation energy: −0.952 eV per atom, from hcp Sc (space group P6_3/mmc, ferromagnetic in the lowest state that our search found in r²SCANh, unlike the real metal; the moments lower it by about 75 meV per atom) and fcc Pd (space group Fm-3m, ferromagnetic in the lowest state that our search found in r²SCANh, unlike the real metal).", "Magnetism: no moments. No lower state with moments came from a search in r²SCAN, or from a start with high spins in r²SCANh.", "r²SCAN had relaxed the crystal to 17.87 Å³ per atom.", "Band gap (r²SCANh): none, so it is a metal."]}, "run_times": {"this_calculation": ["r²SCAN single point, 11 runs: from 2 s (2 atoms, 256 k-points, spin-polarised) to 15 s (4 atoms, 1,024 k-points, spin-polarised, light settings) on 4 vCPUs (AMD EPYC), summing to 50 s.", "r²SCAN relaxation, 2 runs (2 atoms): 5 s (2,916 k-points, 2 steps) and 15 s (5,488 k-points, 4 steps) on 4 vCPUs (AMD EPYC).", "r²SCANh single point, 3 runs (2 atoms, 1,372 k-points): from 29 s to 36 s (spin-polarised) on 16 vCPUs (AMD EPYC), summing to 1.7 min.", "r²SCANh relaxation (2 atoms, 1,372 k-points, 4 steps): 79 s on 16 vCPUs (AMD EPYC).", "Together these used 53 vCPU-minutes."]}}